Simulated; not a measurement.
{"formula": "La3Ru", "space_group": "Cmcm", "property": "plasma frequency and Fermi velocity", "method": {"name": "r²SCAN", "program": "The DFT code and BoltzTraP2 26.3.1", "known_error": "In our tests on 28 metals, its plasma frequencies missed the measured ones by 13% in the median and were mostly too high, most of all in the magnets Fe and FeSn, at 1.7 and 2.6 times the measured."}, "notes": ["BoltzTraP2 interpolated the bands from 2576 irreducible k-points. The sums over the Fermi surface are at 300 K, without spin–orbit coupling. The plasma frequency is Drude's, unscreened. All electrons are taken to have one mean free path λ, which isn't calculated. Correlations that make electrons heavier are left out."], "caution": "The crystal's structure or ground state is in some doubt; see the notes after the results.", "values": {"plasma_frequency_eV": 2.66, "rms_fermi_velocity_1e5_m_per_s": 2.67, "resistivity_times_mean_free_path_1e-16_ohm_m2": 20.1, "lowest_plasma_frequency_eV": 2.32, "highest_plasma_frequency_eV": 3.01, "resistivity_times_mean_free_path_along_best_axis_1e-16_ohm_m2": 17.1, "resistivity_times_mean_free_path_along_worst_axis_1e-16_ohm_m2": 24.1}, "structure": {"cell": {"a": 4.004, "b": 12.7, "c": 9.952}, "sites": [["La", "4c", 0, 0.0904, 0.25], ["La", "8f", 0, 0.3542, 0.0776], ["Ru", "4c", 0, 0.7369, 0.25]], "relaxed_in": "r²SCAN", "starting_structure": "a calculated one from the Alexandria database"}, "ground_state": {"method": "r²SCAN", "program": "dft", "energy_above_hull_meV_per_atom": 65, "magnetic_order": "none"}, "notes_on_the_results": {"notes": ["The plasma frequency is 3.01 eV along a, 2.60 along c and 2.32 along b, with a root mean square of 2.66. On their own k-mesh, these sums have 1.20 states per eV and atom at the Fermi level.", "The resistivity times λ is 17.1 × 10⁻¹⁶ Ω m² along a, 20.4 along c and 24.1 along b, with a harmonic mean of 20.1.", "The remaining notes are on the crystal's structure and ground state.", "Another structure of this formula, one from the Materials Project in space group Pnma, lies 39 meV per atom below the crystal."]}, "run_times": {"this_property": ["r²SCAN single point with band energies (8 atoms, 180 k-points, bands at 66 k-points): 49 s on 4 vCPUs (Intel Xeon).", "r²SCAN single point with band energies, 9 runs (8 atoms, 180 k-points): from 8 s (bands at 168 k-points) to 2.1 min (bands at 1,288 k-points) on 16 vCPUs, summing to 5.7 min.", "BoltzTraP2, band interpolation and Boltzmann transport, 5 runs (8 atoms, 9 bands): from 3 s (66 irreducible k-points) to 41 s (2,576 irreducible k-points) on 4 vCPUs (AMD EPYC), summing to 59 s.", "Together these used 98 vCPU-minutes."]}}